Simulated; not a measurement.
{"formula": "RuBiAs", "space_group": "P2_1/c", "property": "electric field gradients and quadrupole couplings", "method": {"name": "r²SCAN", "program": "dft", "known_error": "In our tests on 74 crystals, 83 quadrupole couplings of various elements lay typically 10% from the measured ones, and within 25% four times in five, though small ones can be far off."}, "notes": ["The gradients are for atoms at rest. Vzz is the tensor's principal value of largest size. A coupling is the size of eQVzz/h, for the isotope's tabulated quadrupole moment Q (Stone, IAEA, INDC(NDS)-0833, 2021, and for Bi arXiv:2503.19488). The gradients are calculated with harder PAW data than usual, which can change the gradients at elements other than Bi by about a tenth.", "Spin–orbit coupling is left out, which can move the gradients at and beside Bi. In our tests it moved some heavy elements' by next to nothing, and Bi's in Bi₂Se₃ by over half."], "caution": "Some of these results are doubtful; see the notes after them.", "values": {"sites": {"Ru": {"Vzz_1e21_V_per_m2": 2.03, "asymmetry": 0.73, "isotope": "101Ru", "quadrupole_coupling_size_MHz": 22.6, "highest_NQR_line_MHz": 6.24}, "Bi": {"Vzz_1e21_V_per_m2": 59.3, "asymmetry": 0.5, "Vzz_axis": "towards a neighbouring As", "isotope": "209Bi", "quadrupole_coupling_size_MHz": 605, "highest_NQR_line_MHz": 98.7}, "As": {"Vzz_1e21_V_per_m2": -14.5, "asymmetry": 0.88, "isotope": "75As", "quadrupole_coupling_size_MHz": 109, "highest_NQR_line_MHz": 61.2}}}, "structure": {"cell": {"a": 6.479, "b": 6.463, "c": 6.546, "beta": 111.65}, "sites": [["Ru", "4e", 0.1991, 0.019, 0.1956], ["Bi", "4e", 0.3558, 0.6277, 0.1335], ["As", "4e", 0.1431, 0.1515, 0.8388]], "relaxed_in": "r²SCAN", "starting_structure": "a calculated one from the Alexandria database"}, "ground_state": {"method": "r²SCAN", "program": "dft", "energy_above_hull_meV_per_atom": 88, "magnetic_order": "none"}, "notes_on_the_results": {"notes": ["By Löwdin's projections, Bi's p orbital along the axis of Vzz holds 0.85 electrons, and the two across it 1.08 each on average. These counts move charge from anions to cations, so they compare only between sites with like neighbours, and to about 0.03 electron. In our tests such counts followed large changes of a gradient, but not always those of about 10%.", "At Ru and As, a coarser mesh of k-points may change the gradient by up to a quarter, or by 0.04 × 10²¹ V/m² where it is small.", "Where the asymmetry is near 1, Vzz's sign and axis say little."]}, "run_times": {"this_property": ["r²SCAN single point with electric field gradients, 2 runs (12 atoms, 800 eV cutoff): 43 s (352 k-points) and 56 s (720 k-points) on 16 vCPUs (AMD EPYC).", "r²SCAN single point (12 atoms, 352 k-points): 23 s on 16 vCPUs (AMD EPYC).", "Together these used 33 vCPU-minutes."]}}